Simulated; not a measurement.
{"formula": "Sr3CrN3", "space_group": "P6_3/m", "property": "phonon spectrum", "method": {"name": "harmonic phonons by finite displacements in r²SCAN", "program": "The DFT code for the forces and phonopy 4.13 for the interpolation, with our own scripts for the force constants and sums", "known_error": "In our tests on crystals that r²SCAN makes metals without moments, the entropy at 298 K was typically 2% from the measured one and at worst 13% too low (13 crystals), the highest optical frequency at Γ, without any longitudinal shift, typically 4% and at worst 14% (14), and the zone's boundary wasn't tested."}, "notes": ["The force constants are from frozen waves at 6 distinct wavevectors, on a superlattice that is at least 15 Å across.", "The electrons are smeared by 0.15 eV, which weakens any anomaly that comes from the Fermi surface.", "The sums over the modes are given whether or not the crystal survives to each temperature, and leave out anharmonicity, thermal expansion and the electrons' part.", "The k-points can move a metal's low modes far: in our tests a denser mesh raised one by half in one metal, and made a large imaginary one real in another.", "An instability that the Fermi surface causes between the calculated wavevectors could be missed, as could a weak one to a uniform strain.", "The Debye temperature is that of a Debye spectrum with the same mean frequency, and can lie far from the usual one, which rests on the sound waves.", "The dispersion's lines are in the reciprocal axes of the conventional cell, and run from Γ up to the wave that doubles the primitive cell. A point with * is interpolated, which is least sure for the lowest branches, and can make a real mode imaginary."], "caution": "Some of these results are doubtful; see the notes after them.", "structure": {"cell": {"a": 7.787, "c": 5.211}, "sites": [["Sr", "6h", 0.3569, 0.0832, 0.25], ["Cr", "2c", "1/3", "2/3", 0.25], ["N", "6h", 0.1224, 0.684, 0.25]], "relaxed_in": "r²SCAN", "starting_structure": "a calculated one from the Materials Project"}, "values": {"has_imaginary_modes": false, "highest_frequency_cm-1": 851, "optical_frequencies_at_gamma_cm-1": [98, 98, 99, 113, 115, 115, 128, 129, 129, 129, 129, 135, 135, 149, 166, 192, 192, 192, 197, 197, 202, 228, 254, 254, 259, 271, 271, 301, 320, 404, 404, 406, 406, 809, 812, 838, 838, 847, 847], "frequencies_at_zone_boundary_cm-1": {"M": [57, 66, 67, 72, 77, 97, 101, 103, 112, 115, 122, 125, 132, 136, 137, 141, 143, 152, 195, 197, 200, 201, 210, 215, 246, 252, 253, 257, 263, 271, 311, 319, 382, 394, 401, 409, 812, 813, 837, 842, 850, 851], "L": [78, 78, 89, 89, 94, 94, 102, 102, 110, 110, 117, 117, 140, 140, 146, 146, 173, 173, 199, 199, 199, 199, 218, 218, 248, 248, 292, 292, 303, 303, 341, 341, 395, 395, 402, 402, 811, 811, 837, 837, 839, 839], "A": [79, 79, 79, 79, 105, 105, 105, 105, 113, 113, 137, 137, 145, 145, 145, 145, 145, 145, 199, 199, 199, 199, 208, 208, 249, 249, 292, 292, 292, 292, 349, 349, 408, 408, 408, 408, 808, 808, 837, 837, 837, 837]}, "dispersion_cm-1": {"(ζ, 0, 0)": {"ζ = 0": [0, 0, 0, 98, 98, 99, 113, 115, 115, 128, 129, 129, 129, 129, 135, 135, 149, 166, 192, 192, 192, 197, 197, 202, 228, 254, 254, 259, 271, 271, 301, 320, 404, 404, 406, 406, 809, 812, 838, 838, 847, 847], "ζ = 1/4*": [34, 35, 51, 85, 99, 99, 104, 107, 107, 122, 125, 128, 134, 135, 136, 138, 144, 158, 194, 194, 198, 201, 203, 206, 236, 253, 255, 258, 267, 271, 306, 320, 392, 398, 404, 408, 811, 812, 837, 840, 847, 850], "ζ = 1/2": [57, 66, 67, 72, 77, 97, 101, 103, 112, 115, 122, 125, 132, 136, 137, 141, 143, 152, 195, 197, 200, 201, 210, 215, 246, 252, 253, 257, 263, 271, 311, 319, 382, 394, 401, 409, 812, 813, 837, 842, 850, 851]}, "(ζ, ζ, 0)": {"ζ = 0": [0, 0, 0, 98, 98, 99, 113, 115, 115, 128, 129, 129, 129, 129, 135, 135, 149, 166, 192, 192, 192, 197, 197, 202, 228, 254, 254, 259, 271, 271, 301, 320, 404, 404, 406, 406, 809, 812, 838, 838, 847, 847], "ζ = 1/3*": [66, 66, 70, 77, 77, 82, 98, 107, 107, 112, 125, 131, 131, 134, 134, 138, 150, 150, 198, 198, 198, 207, 212, 212, 250, 250, 252, 261, 261, 270, 316, 316, 377, 399, 399, 405, 813, 813, 835, 848, 848, 850], "ζ = 1/2": [57, 66, 67, 72, 77, 97, 101, 103, 112, 115, 122, 125, 132, 136, 137, 141, 143, 152, 195, 197, 200, 201, 210, 215, 246, 252, 253, 257, 263, 271, 311, 319, 382, 394, 401, 409, 812, 813, 837, 842, 850, 851]}, "(0, 0, ζ)": {"ζ = 0": [0, 0, 0, 98, 98, 99, 113, 115, 115, 128, 129, 129, 129, 129, 135, 135, 149, 166, 192, 192, 192, 197, 197, 202, 228, 254, 254, 259, 271, 271, 301, 320, 404, 404, 406, 406, 809, 812, 838, 838, 847, 847], "ζ = 1/4": [45, 45, 83, 90, 90, 101, 109, 109, 117, 121, 121, 138, 138, 139, 140, 142, 142, 162, 195, 195, 198, 198, 205, 210, 236, 257, 273, 273, 282, 282, 327, 336, 406, 406, 407, 407, 808, 811, 837, 837, 843, 843], "ζ = 1/2": [79, 79, 79, 79, 105, 105, 105, 105, 113, 113, 137, 137, 145, 145, 145, 145, 145, 145, 199, 199, 199, 199, 208, 208, 249, 249, 292, 292, 292, 292, 349, 349, 408, 408, 408, 408, 808, 808, 837, 837, 837, 837]}}, "density_of_states": {"bin_width_cm-1": 50, "percent_of_modes": [1, 13, 25, 11, 10, 11, 5, 4, 6, 0, 0, 0, 0, 0, 0, 0, 14, 0]}, "mean_frequency_cm-1": 288, "mean_frequency_by_element_cm-1": {"Sr": 124, "Cr": 348, "N": 432}, "debye_temperature_of_the_mean_frequency_K": 553, "widest_gap_cm-1": 399, "branch_groups": [{"branches": 18, "range_cm-1": [0, 177], "kinetic_energy_percent": {"Sr": 89}}, {"branches": 6, "range_cm-1": [192, 221], "kinetic_energy_percent": {"Cr": 47, "Sr": 29, "N": 24}}, {"branches": 8, "range_cm-1": [228, 349], "kinetic_energy_percent": {"N": 92}}, {"branches": 4, "range_cm-1": [377, 409], "kinetic_energy_percent": {"N": 92}}, {"branches": 2, "range_cm-1": [808, 813], "kinetic_energy_percent": {"N": 100}}, {"branches": 4, "range_cm-1": [834, 851], "kinetic_energy_percent": {"N": 66, "Cr": 34}}], "zero_point_energy_meV_per_atom": 53.6, "vibrational_free_energy_meV_per_atom": {"50 K": 53, "100 K": 50, "200 K": 36, "298 K": 13, "600 K": -98, "1000 K": -300}, "vibrational_entropy_J_per_K_mol_atoms": {"50 K": 2.5, "100 K": 8.4, "200 K": 19.0, "298 K": 26.7, "600 K": 42.3, "1000 K": 54.5}, "isochoric_heat_capacity_J_per_K_mol_atoms": {"50 K": 5.4, "100 K": 12.0, "200 K": 18.0, "298 K": 20.6, "600 K": 23.5, "1000 K": 24.4}, "isochoric_specific_heat_at_298_K_J_per_g_K": 0.404, "mean_on_site_force_constant_N_per_m": {"Sr": 90, "Cr": 606, "N": 203}, "rms_displacement_along_one_axis_at_298_K_Å": {"Sr": 0.092, "Cr": 0.078, "N": 0.097}, "rms_displacement_along_one_axis_at_0_K_Å": {"Sr": 0.042, "Cr": 0.04, "N": 0.062}, "rms_displacement_by_axis_at_298_K_Å": {"Sr": {"c": 0.086, "perpendicular to c": 0.095}, "Cr": {"c": 0.076, "perpendicular to c": 0.079}, "N": {"c": 0.101, "perpendicular to c": 0.095}}}, "ground_state": {"method": "r²SCAN", "program": "dft", "energy_above_hull_meV_per_atom": 0, "magnetic_order": "none"}, "notes_on_the_results": {"notes": ["The zone's boundary is listed only where a wave doubles the cell. The softest mode there has 78% of its kinetic energy on Sr and 12% on Cr, and moves the atoms mostly perpendicular to c. Sr moves furthest.", "It's calculated as a metal, without LO–TO splitting, so if the real crystal has a gap, the top of each band of modes may be too low.", "The remaining notes are on the crystal's structure and ground state.", "The ground state's bands, in r²SCAN, touch or overlap only slightly, and that functional can close a real gap."]}, "run_times": {"this_property": ["r²SCAN single point, 55 runs: from 12 s (14 atoms, 576 k-points) to 5.8 min (56 atoms, 144 k-points) on 16 vCPUs, summing to 2.2 h.", "phonopy, phonon spectrum and thermal properties from given force constants (14 atoms): 2 s on 4 vCPUs (AMD EPYC).", "phonopy, phonon density of states from given force constants (14 atoms): 2 s on 4 vCPUs (AMD EPYC).", "phonopy, phonon dispersion from given force constants (14 atoms): 1 s on 4 vCPUs (AMD EPYC).", "Together these used 35 vCPU-hours."]}}